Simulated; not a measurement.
{"formula": "Mg2Si2As3P", "space_group": "C2", "property": "surface energy and band edges", "of": {"face": "(1 1 0)", "terminations": ["Mg, with As at 0.58 Å beneath it as cut", "As, with Si at 0.48 Å beneath it as cut"]}, "method": {"name": "r²SCAN on a slab", "program": "dft"}, "notes": ["The cut breaks 8.5 Mg–As (2.61 to 2.63 Å) and 2.8 Si–As (2.36 Å) bonds per nm², for the two new faces together.", "The slab's two sides differ, so its energy and stress are their means, and any pair of numbers is in the order of the terminations.", "The slab is bare and stoichiometric. A learned potential (PET-OMat) chose its cut.", "The remaining notes are on the crystal's structure and ground state.", "The gap in r²SCAN is typically 20 to 30% too narrow, by our tests."], "caution": "Some of these results are doubtful; see the notes after them.", "structure": {"cell": {"a": 12.021, "b": 5.885, "c": 5.848, "beta": 118.53}, "sites": [["Mg", "4c", 0.1212, 0, 0.8647], ["Si", "4c", 0.123, 0.4879, 0.3784], ["As", "2a", 0, 0.7034, 0], ["As", "4c", 0.2501, 0.7409, 0.7149], ["P", "2b", 0, 0.2853, 0.5]], "relaxed_in": "r²SCAN", "starting_structure": "a calculated one from the Open Quantum Materials Database", "slab": {"atoms": 32, "thickness_A": 20.6, "surface_cell": {"a": 5.85, "b": 6.69, "gamma": 115.4}}}, "values": {"mean_surface_energy_J_per_m2": null, "ionisation_energy_eV": null, "electron_affinity_eV": null}, "ground_state": {"method": "r²SCAN", "program": "dft", "energy_above_hull_meV_per_atom": 2, "magnetic_order": "none"}, "notes_on_the_results": {"notes": ["As cut, the slab has an electric field inside, from a polar cut or from charge that passes between its sides, and it wasn't relaxed. Another termination of this face needn't have one. Such a field tilts a slab's levels, and makes its energy depend on its thickness. So its figures are unreliable, and none is given as a value."], "on_the_method": {"known_error": "None applies, since it gives no value."}}, "run_times": {"this_property": ["The learned potential PET-OMat, first guess at the structure, which DFT may not use (8 atoms): 10 s on 4 vCPUs (AMD EPYC).", "The learned potential PET-OMat, screening and relaxations of candidate slabs, 4 runs (at most 128 atoms): from 51 s (1 face) to 5.9 min (15 faces) on 16 vCPUs (AMD EPYC), summing to 8.8 min.", "r²SCAN relaxation in a fixed cell, 6 runs (cell with vacuum): from 35 s (48 atoms, 6 k-points, 5 steps) to 1.9 min (72 atoms, 8 k-points, 6 steps) on 16 vCPUs (AMD EPYC), summing to 6.1 min.", "r²SCAN single point, 19 runs: from 14 s (16 atoms, 105 k-points) to 3.4 min (64 atoms, 54 k-points, cell with vacuum) on 16 vCPUs (AMD EPYC), summing to 17 min.", "r²SCAN single point, 4 runs: from 9 s (8 atoms, 60 k-points) to 22 s (8 atoms, 180 k-points) on 4 vCPUs (AMD EPYC), summing to 57 s.", "r²SCAN single point with band energies, 3 runs (cell with vacuum): from 97 s (64 atoms, 6 k-points, bands at 17 k-points) to 2.2 min (72 atoms, 10 k-points, bands at 18 k-points) on 16 vCPUs (AMD EPYC), summing to 5.6 min.", "r²SCAN single point with band energies, 2 runs (8 atoms, bands at 1 k-point): 10 s (42 k-points) and 11 s (60 k-points) on 4 vCPUs (AMD EPYC).", "HSE06 single point with band energies (8 atoms, 60 k-points, bands at 4 k-points): 22 s on 16 vCPUs (AMD EPYC).", "HSE06 single point, 3 runs (48 atoms, cell with vacuum): from 10 min (4 k-points) to 1.8 h (6 k-points) on 16 vCPUs (AMD EPYC), summing to 3.7 h.", "Together these used 69 vCPU-hours.", "These runs were for 5 cuts of its faces together."]}}